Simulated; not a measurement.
{"property": "XPS core-level shifts at a defect", "host": "zinc-blende GaAs", "formula": "GaAs", "space_group": "F-43m", "defect": "P on a site of Ga", "symbol": "P_Ga(0)", "charge": 0, "series": ["Core-level shifts of the host's atoms around a guest on a site of Ga in zinc-blende GaAs"], "method": "Every value is calculated by DFT, and not measured, in the plane-wave PAW program VASP 6.6.1. The cell has 216 sites, on a lattice from r²SCAN in our DFT code, with one mean-value k-point, a cutoff of 410 eV, a finer grid for the density than usual and the PAW files As_GW, Ga_GW and P_GW. The Ga that gets a hole has Ga_d_GW instead, whose d shell is in the valence, both with the hole and without, but not in the relaxation or the table of atoms. The start is the lowest state of this charge in an earlier search of many sites, shapes and spins, in r²SCAN and HSE06. Its relaxation is in the meta-GGA r²SCAN, as a closed shell. That state's bonds, charges and core levels are used to choose at most three atoms, within 5.5 Å of the defect. On that structure, r²SCAN, the screened hybrid HSE06 and the GGA PBEsol give each one's binding energy as the difference of two total energies (ΔSCF), without and with a whole core hole. Its electron leaves the cell, the valence electrons relax, and the atoms and the other core electrons are held. The hole has no spin, and there is no spin–orbit coupling. Such an energy holds a constant of the PAW file, so only its shift is given, from a reference in the same supercell. Our own code aligns each cell with the perfect one by its far atoms' core levels, and takes out the potential of a charged defect's images, as Kumagai and Oba's point charges (Phys. Rev. B 89, 195205) in the crystal's calculated static permittivity. Bader charges are from critic2, with the smooth valence density summed in the whole density's basins, so they can differ from all-electron ones. The warm-ups start from neutral atoms' density, which in a charged cell draws a harmless warning from VASP's mixer (BRMIX).", "definitions": "A positive shift is to a higher binding energy. It's that between two peaks of one sample, with one Fermi level, in the limit of few defects. A defect that moves the Fermi level also moves all the peaks together, which isn't counted. A charged defect's own potential is counted, with no screening by free carriers or by a nearby defect of the other sign. The initial-state part is from the Kohn–Sham core level in the ground state, and the screening part is the rest, which is negative where the electrons screen the hole better than at the reference. The final state is the one that an SCF with a closed shell reached, and there are no satellites, widths or intensities. Few atoms lie beside a dilute defect, so a shift doesn't show that its peak could be seen. A small v is a vacancy.", "lab_check": "This method missed its lab check, whose mark was a mean miss of 25%. On 36 shifts of a host's atom with one or two known bonds changed, r²SCAN's mean miss was 0.63 eV, or 56% of the measured shifts' mean size (59% in HSE06 and 52% in PBEsol). Of the 34 that were measured at 0.3 eV or more, it gave 33 the right sign and 1 almost no shift, but it gave the smaller shift of Si–H in silicon the wrong sign. All are lines of O, C, Si, Ge or As, so no metal's line was checked, and none was measured at a lone defect in a bulk crystal. They are of the same bond at a surface, at an interface or in a film, where its strain, screening and charge differ. Our shift was too large in 13 of the 14 where our defect was charged (mostly O–H), and too small in 15 of the 22 where it was neutral. On 6 shifts between two forms of a guest, mostly in heavily doped or implanted samples, r²SCAN's mean miss was 2.55 eV (89%), with every sign right. Most of that miss is from two shifts in SiO₂ between forms of opposite charge, which it made about 2.5 times too large.", "known_error": "In our tests in r²SCAN, a cell about twice as large moved 35 shifts at 16 charged defects by a mean 0.02 eV (1.5% of their mean size) and at most 0.08, and 12 shifts at 6 neutral ones by a mean 0.04 eV (6%) and at most 0.15, at a deep defect in silicon. A cutoff of 600 eV with harder PAW files for the light elements moved 20 shifts by a mean 0.01 eV (0.7%). Like atoms' core levels in the perfect cells differ by up to 0.04 eV, and mostly by under 0.01, so a shift of under 0.1 eV means little. Searching 47 defects again, with three times the random moves, found a state that was over 0.1 eV lower at 5 of their 154 stable charges (3%), all in oxides.", "notes": ["In the search for starts, the same atoms had a lower state as another defect, so this one is metastable.", "P's own line isn't given, as this defect is the reference for P's other forms in this crystal.", "With one k-point, atoms that should be alike beside a deep defect in silicon can differ in their places and shifts, and the most shifted of them is the one given. This host's narrow gap probably gives it the same error.", "This PAW file for As freezes the shallow 3d shell that holds the hole, which can put its shifts off, above all beside O or F. "], "lines": [{"line": "As 3d", "atom": "As3", "which": "the As whose bonds the defect changes most, or one of several such, which is on or near a site of its own, 2.4 Å from the nearest part of the defect", "neighbours_in_r²SCAN": "1 P at 2.35 Å and 3 Ga at 2.48 to 2.50 Å", "Bader_charge_in_r²SCAN_e": -0.41, "against": "the line of As in the perfect crystal", "shift_eV": {"r²SCAN": 0.37, "HSE06": 0.39, "PBEsol": 0.31}, "agreement_between_methods": "The three methods agree on the sign. They span 0.08 eV, or 22% of their mean size.", "parts_in_r²SCAN_eV": {"initial_state": 0.48, "screening": -0.11}, "alignment_and_images_included_in_r²SCAN_eV": 0.0, "reference_sites_in_r²SCAN": [{"neighbours": "4 Ga at 2.45 Å", "Bader_charge_e": -0.67}]}, {"line": "As 3d", "atom": "As2", "which": "of the As at and around the defect, the one with the largest initial-state shift, which is on or near a site of its own, 2.2 Å from the nearest part of the defect", "neighbours_in_r²SCAN": "3 Ga at 2.42 Å", "Bader_charge_in_r²SCAN_e": -0.6, "against": "the line of As in the perfect crystal", "shift_eV": {"r²SCAN": -0.71, "HSE06": -0.72, "PBEsol": -0.64}, "agreement_between_methods": "The three methods agree on the sign. They span 0.08 eV, or 12% of their mean size.", "parts_in_r²SCAN_eV": {"initial_state": -0.72, "screening": 0.01}, "alignment_and_images_included_in_r²SCAN_eV": 0.0, "reference_sites_in_r²SCAN": [{"neighbours": "4 Ga at 2.45 Å", "Bader_charge_e": -0.67}]}, {"line": "Ga 2p", "atom": "Ga13", "which": "of the Ga at and around the defect, the one with the largest initial-state shift, which is on or near a site of its own, 3.9 Å from the nearest part of the defect", "neighbours_in_r²SCAN": "4 As at 2.42 to 2.48 Å", "Bader_charge_in_r²SCAN_e": 0.65, "against": "the line of Ga in the perfect crystal", "shift_eV": {"r²SCAN": -0.24, "HSE06": -0.25, "PBEsol": -0.22}, "agreement_between_methods": "The three methods agree on the sign. They span 0.03 eV, or 13% of their mean size.", "parts_in_r²SCAN_eV": {"initial_state": -0.24, "screening": 0.0}, "alignment_and_images_included_in_r²SCAN_eV": 0.0, "reference_sites_in_r²SCAN": [{"neighbours": "4 As at 2.45 Å", "Bader_charge_e": 0.67}]}], "structure_in_r²SCAN": {"shape": "One P lies between the sites, with 3 As at 2.35 to 2.36 Å. A 4-fold site of Ga is empty, 1.33 Å from the P.", "largest_force_eV_per_Å": 0.02, "triplet_above_the_closed_shell_at_this_structure_and_k_point_eV": 1.41, "nearest_and_most_shifted_atoms": {"columns": "atom, x, y and z (Å from the defect's middle), Bader charge (e), and initial-state shift (eV; As 3d and Ga 2p) from its own site in the perfect crystal, or for one of the defect's own atoms from its reference. The initial-state shifts of Ga are rough here, with the d shell frozen, which has moved them by up to 0.6 eV, or more than their size", "rows": ["P1 0.383 -0.383 0.383 -0.14 –", "As2 -1.666 1.666 -1.666 -0.60 -0.72", "As3 1.047 -1.046 -1.777 -0.41 +0.48", "As4 1.047 1.777 1.047 -0.41 +0.48", "As5 -1.777 -1.046 1.047 -0.41 +0.48", "Ga6 2.496 -2.496 -0.381 +0.67 -0.02", "Ga7 -0.381 -2.496 2.496 +0.67 -0.02", "Ga8 2.496 0.381 2.496 +0.67 -0.02", "As9 1.041 -3.881 1.041 -0.66 +0.02", "As10 3.881 -1.041 1.041 -0.66 +0.02", "As11 1.041 -1.041 3.881 -0.66 +0.02", "Ga12 -3.165 0.504 -3.165 +0.65 -0.24", "Ga13 -0.504 3.165 -3.165 +0.65 -0.24", "Ga14 -3.165 3.165 -0.504 +0.65 -0.24", "Ga15 -0.454 3.222 2.431 +0.66 +0.14", "Ga16 2.431 3.221 -0.453 +0.66 +0.14", "Ga17 -3.221 0.454 2.431 +0.66 +0.14"]}, "primitive_cell_Å": ["2.8340 -2.8341 0.0000", "-2.8340 0.0000 -2.8340", "2.8340 2.8341 0.0000"], "supercell_matrix": [[3, 6, 3], [3, 0, 3], [3, 0, -3]], "nearest_image_Å": 17}, "run_times": ["r²SCAN relaxation in VASP, with core levels and a triplet's single point (216 atoms): 1,464 s on 16 vCPUs (AMD EPYC).", "r²SCAN relaxation of the perfect cell in VASP, with core levels (216 atoms): 655 s on 16 vCPUs (AMD EPYC).", "r²SCAN single point in VASP, and its Bader charges in critic2, 2 runs (216 atoms): 670 to 976 s each on 16 vCPUs (AMD EPYC).", "r²SCAN single points without a core hole and with each, in VASP, from a semilocal warm-up, 4 runs (216 atoms): 730 to 1,392 s each on 16 vCPUs (AMD EPYC).", "HSE06 single point without a core hole, in VASP, from a semilocal warm-up, 4 runs (216 atoms): 1,531 to 2,547 s each on 16 vCPUs (AMD EPYC).", "HSE06 single point with a core hole, in VASP, from a semilocal warm-up, 5 runs (216 atoms): 1,613 to 2,615 s each on 16 vCPUs (AMD EPYC, Intel Xeon).", "PBEsol single points without a core hole and with each, in VASP, from a semilocal warm-up, 4 runs (216 atoms): 564 to 733 s each on 16 vCPUs (AMD EPYC).", "PBEsol single point without a core hole, in VASP, from a semilocal warm-up (216 atoms): 140 s on 16 vCPUs (Intel Xeon)."]}